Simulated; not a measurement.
{"formula": "C12H22N2O2S2", "space_group": "P-1", "property": "lattice thermal conductivity", "of": {"temperature_K": 300}, "method": {"name": "the phonons' Boltzmann equation with three-phonon, four-phonon and isotope scattering, and wave-like tunnelling between branches, on forces from r²SCAN+rVV10", "program": "The DFT code, phono3py 4.13 and FourPhonon 1.3, with our own scripts for the force constants", "known_error": "In our tests near 300 K, some in PBEsol, crystals that were too anharmonic for this method or had imaginary modes came out at 0.3 to 4 times the measured value."}, "notes": ["An element's sites are numbered in the order in which the structure lists them.", "Wavevectors q are in the reciprocal axes of the conventional cell.", "The remaining notes are on the crystal's structure and ground state.", "In a crystal of molecules, the gap in r²SCAN+rVV10 was typically 35 to 45% narrower than by G₀W₀ in our tests."], "caution": "Some of these results are doubtful; see the notes after them.", "values": {"conductivity_W_per_m_K": null}, "structure": {"cell": {"a": 5.673, "b": 7.473, "c": 8.269, "alpha": 105.07, "beta": 96.26, "gamma": 92.33}, "sites": [["C", "2i", 0.0061, 0.3238, 0.175], ["C", "2i", 0.1489, 0.3485, 0.4701], ["C", "2i", 0.1534, 0.7917, 0.1283], ["C", "2i", 0.1992, 0.6699, 0.9575], ["C", "2i", 0.2347, 0.5351, 0.5943], ["C", "2i", 0.4014, 0.0235, 0.7658], ["H", "2i", 0.0007, 0.7339, 0.1724], ["H", "2i", 0.0695, 0.2572, 0.5374], ["H", "2i", 0.1128, 0.9305, 0.1187], ["H", "2i", 0.2202, 0.5269, 0.9648], ["H", "2i", 0.2538, 0.9836, 0.6645], ["H", "2i", 0.2949, 0.2812, 0.4099], ["H", "2i", 0.3229, 0.6223, 0.5275], ["H", "2i", 0.3609, 0.5137, 0.6952], ["H", "2i", 0.3668, 0.7168, 0.923], ["H", "2i", 0.3348, 0.0897, 0.8842], ["H", "2i", 0.493, 0.9008, 0.7764], ["O", "2i", 0.1985, 0.2689, 0.1323], ["N", "2i", 0.0311, 0.6274, 0.6605], ["S", "2i", 0.3974, 0.8187, 0.2945]], "relaxed_in": "r²SCAN+rVV10", "starting_structure": "a measured one from the Crystallography Open Database"}, "ground_state": {"method": "r²SCAN+rVV10", "program": "dft", "energy_above_hull_meV_per_atom": 124, "magnetic_order": "none"}, "notes_on_the_results": {"notes": ["The conductivity isn't settled, since the calculation gives its phonons a mean width of 24.3% of their frequencies, counting none as over 100%, which is too wide for the method, whose limit is 8%. That width may be the method's error, since the crystal has stiff bonds, with phonons up to 3148 cm⁻¹, and where such bonds swing, as in a molecular ion, this method can overstate four-phonon scattering. Without four-phonon scattering, whose calculated rates are unsure once they are so high, the mean width would be 3.4%. The fitted force constants give no imaginary phonon.", "Much of the heat would pass by tunnelling between modes, which this method overestimates in a crystal of weakly bound layers, chains or molecules. The solution itself came to 2.36 W/(m K), as a mean over directions. That and the figures below may be far off, and count as no values. In our tests, crystals that were too anharmonic mostly came out at 0.4 to 0.9 times their measured conductivities, but CuI at 4 times. The force constants were fitted to the forces in 142 randomly displaced supercells, with Born charges found by perturbation theory with r²SCAN.", "By direction, the solution came to 2.46 W/(m K) along a, 2.41 along b and 2.45 along c, and its principal values are 1.88, 2.51 and 2.69. The lowest lies 40° from the normal to a and b. The lowest isn't settled, since much of it is tunnelling between modes, which this method overestimates across weakly bound layers or chains. The middle principal value, 2.51, may be too high, since 91% of it is tunnelling between modes, which this method overestimates across weakly bound chains or molecules.", "The heat capacity is 1.67 MJ/(m³ K). In displacements as large as classical thermal motion's, the cubic forces are 12% of the harmonic ones. The strongest bonds set that figure, which says little of a loosely held atom. Over all the modes, most of which carry little heat, the phonons' widths are on average 24.3% of their frequencies, and would be 3.4% without four-phonon scattering. Four-phonon collisions make 40% of the scattering of those that carry the heat.", "Half of the heat is carried by phonons below 40 cm⁻¹, and nine tenths below 87, in a spectrum that reaches 3148 and whose widest gap runs from 1655 to 2983. Half is carried by free paths of over 5.4 nm, in modes that hold 0.51% of the heat capacity. Half is carried by phonons that are faster than 2.3 km/s, and half by those that live longer than 2.3 ps. These medians follow whichever modes still carry the heat, so more scattering can raise them.", "By frequency, in steps of 20 cm⁻¹ from zero, the shares of the heat are 16, 33, 30, 8, 5 and 3%, with 5% above 120. By branch, counted from the lowest at each wavevector, the first 6 carry 28, 33, 16, 5, 3 and 3%, and the other 114 together 11%.", "These are the 8 modes with the largest shares of the heat on this mesh of 125 wavevectors, each with its number of equivalent wavevectors, its frequency, speed and lifetime, and their joint share: branch 1 at q = (0, 1/5, 0), ×2, 17 cm⁻¹, 2.9 km/s, 7.1 ps, 8.7%; branch 2 at q = (0, 0, 1/5), ×2, 23 cm⁻¹, 2.7 km/s, 6.4 ps, 6.0%; branch 3 at q = (0, 0, 1/5), ×2, 44 cm⁻¹, 4.0 km/s, 2.8 ps, 5.6%; branch 2 at q = (1/5, 0, 0), ×2, 33 cm⁻¹, 2.7 km/s, 3.5 ps, 5.2%; branch 1 at q = (0, 1/5, −1/5), ×2, 20 cm⁻¹, 2.5 km/s, 5.7 ps, 4.8%; branch 3 at q = (1/5, 0, 0), ×2, 46 cm⁻¹, 3.1 km/s, 2.3 ps, 4.5%; branch 3 at q = (0, 1/5, −1/5), ×2, 41 cm⁻¹, 3.5 km/s, 1.6 ps, 2.7%; branch 1 at q = (0, 0, 1/5), ×2, 17 cm⁻¹, 2.3 km/s, 3.6 ps, 2.4%. The modes nearest Γ also stand for the longer waves that the mesh misses, so their shares, and those of the lowest frequencies, depend on the mesh. The four-phonon rates are sampled at random, so the lifetime and share of a mode that is scattered mostly that way can be far off.", "It would be 16% higher without four-phonon scattering, the same with one isotope of each element, and the same by relaxation times. Tunnelling between modes gives 90% of it, or 2.1 W/(m K), which is left out of the shares of the heat above. Our own correction for the longest sound waves, which phono3py's mesh samples poorly, gives 2% of the conductivity. In grains of 100 nm, whose walls scatter every phonon, it is 2.34 W/(m K), or 99% as much. That includes 2.1 W/(m K) of tunnelling, which was calculated again with the walls' scattering added to the modes' widths. Of the heat in those grains, tunnelling aside, half is carried below 41 cm⁻¹ and nine tenths below 93, and the lowest three branches carry 76%. Tunnelling isn't calculated again for the mean values without four-phonon scattering and with one isotope of each element, but is held at 2.1 W/(m K).", "By the fitted force constants, the lowest optical mode at Γ is 59 cm⁻¹, with 56% of its kinetic energy on S, 26% on C (10% on C3) and 12% on O; and the lowest mode of the waves that double the cell, at q = (0, 1/2, 0), is 38 cm⁻¹, with 40% of its kinetic energy on C, 29% on S and 17% on O. Under 40 cm⁻¹ the fit can be off by tens of cm⁻¹, and can hide a weak instability. A mode can be low because its atoms are heavy, so these shares needn't show which atom is held most loosely.", "At 300 K its phonons are strongly damped. Heat then also shifts their frequencies, which is left out, and can change the value by a third or more. The widths and the four-phonon share may be too high, and the conductivity too low, since the crystal has stiff bonds, with phonons up to 3148 cm⁻¹, and where such bonds swing, as in a molecular ion, this method can overstate four-phonon scattering. Hydrogen's zero-point motion is large, and its effect on the force constants is left out. In our test, r²SCAN gave LiH 1.5 times its measured conductivity, and NaH 3 times a pressed pellet's.", "A separate calculation of its harmonic spectrum, by frozen waves, found no imaginary mode at its own wavevectors.", "The remaining notes are on the crystal's structure and ground state.", "Its volume ends 6% smaller than in the measured structure from which it began. The calculation leaves out thermal and zero-point expansion."]}, "run_times": {"this_property": ["Drawing of randomly displaced supercells: 11 s on 4 vCPUs (AMD EPYC).", "r²SCAN+rVV10 single point, 146 runs: from 6 s (120 atoms, 4 k-points) to 37 s (200 atoms, 4 k-points) on 16 vCPUs (Intel Xeon), summing to 35 min.", "r²SCAN DFPT permittivity and Born charges with their ground state (40 atoms, 36 k-points, further k-points of its own for the field's response): 22 s on 16 vCPUs (Intel Xeon).", "phono3py and FourPhonon, phonon Boltzmann transport with three-phonon scattering and randomly sampled four-phonon processes, after a fit of force constants to given forces (40 atoms, 125 three-phonon q-points): 58 min on 16 vCPUs (Intel Xeon).", "Together these used 25 vCPU-hours."]}}